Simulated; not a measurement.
{"formula": "Ca2Tc3O8", "space_group": "C2/m", "property": "relaxed structure and formation energy", "method": {"name": "r²SCAN", "program": "dft", "known_error": "On oxides and halides in our tests, it missed measured formation enthalpies by 0.07 eV per atom and volumes by 1% on average. Its competing phases and elements may have used any of our builds. Put on one zero, their energies agreed within 0.13 meV per atom in nine of ten, but about one magnetic run in fifty ended in another state."}, "notes": ["A learned potential took the relaxation's first steps, and DFT finished it. No distortion of lower symmetry was looked for, except any that an order of spins or orbitals brings, so the crystal may be unstable against one.", "The hull is built from a list of measured and predicted phases of these elements, in the same method. Most of those were relaxed by a learned potential and then loosely by DFT, which in a few left the potential's cell as it was.", "In our tests the cohesive energies of 22 transition metals missed by 0.4 eV per atom on average, and a compound carries its elements' errors in proportion.", "The density takes Tc's mass number as 98.", "A label such as Tc1 counts that element's sites, in the structure's order.", "The formation energy is relative to fcc Ca, hcp Tc and O₂ molecules.", "Our list of phases has no other structure of this formula, so none was compared.", "Technetium has no stable isotope, so this crystal is radioactive.", "Its gap is called direct or indirect in the zone of the magnetic cell, which is twice as large as the crystal's primitive cell and folds its bands.", "r²SCAN can choose the wrong magnetic order, or give one to a crystal that really has none."], "caution": "Some of these results are doubtful; see the notes after them.", "structure": {"cell": {"a": 11.542, "b": 5.802, "c": 5.261, "beta": 111.24}, "sites": [["Ca", "4i", 0.2658, 0, 0.8247], ["Tc", "2a", 0, 0, 0], ["Tc", "4h", 0, 0.285, 0.5], ["O", "4i", 0.0935, 0, 0.4107], ["O", "4i", 0.3788, 0, 0.5481], ["O", "8j", 0.1048, 0.2332, 0.8948]], "relaxed_in": "r²SCAN", "before_relaxation": {"source": "a guess, made by putting other elements into another crystal's structure, and relaxing or resizing it with learned potentials", "space_group": "C2/m", "cell": {"a": 11.695, "b": 5.891, "c": 4.936, "beta": 109.87}, "sites": [["Ca", "4i", 0.2684, 0, 0.8331], ["Tc", "2a", 0, 0, 0], ["Tc", "4h", 0, 0.2873, 0.5], ["O", "4i", 0.0933, 0, 0.4284], ["O", "4i", 0.3762, 0, 0.5236], ["O", "8j", 0.1084, 0.2214, 0.9112]]}}, "values": {"formation_energy_eV_per_atom": -2.227, "energy_above_hull_meV_per_atom": 29, "cohesive_energy_eV_per_atom": 5.74, "band_gap_eV": 1.76, "gap_is_direct": false, "least_direct_gap_eV": 1.8, "density_g_per_cm3": 5.08, "volume_Å3_per_atom": 12.63, "magnetic_order": "antiferromagnetic", "kind_of_order_is_decided_in_this_method": true, "net_moment_μB_per_formula_unit": 0.0, "dimensions_of_bonding": 3, "is_polar": false, "nearest_neighbours_Å": {"Tc–O": 1.96, "Ca–O": 2.28}, "neighbours": {"Ca": "6 O (3 at 2.28, 1 at 2.36 and 2 at 2.43 Å) [CaO₆ trigonal prism]", "Tc1": "6 O (4 at 2.02 and 2 at 2.04 Å) [TcO₆ octahedron, angles 81 to 99°]", "Tc2": "6 O (2 at 1.96, 2 at 2.01 and 2 at 2.12 Å) and 1 Tc at 2.49 Å [TcO₆ octahedron, angles 77 to 101°]", "O1": "3 Tc (1 at 2.04 and 2 at 2.12 Å) and 1 Ca at 2.36 Å", "O2": "2 Tc at 1.96 Å (79° apart) and 1 Ca at 2.28 Å", "O3": "2 Tc at 2.01 and 2.02 Å (101° apart) and 2 Ca at 2.28 and 2.43 Å"}, "shortest_distances_of_other_pairs_Å": {"Ca–Tc": 3.36, "Ca–Ca": 3.53}, "lowest_mixture_of_other_formulas": [{"formula": "CaTcO3", "space_group": "Pnma", "share_of_atoms": 0.769, "formation_energy_eV_per_atom": -2.433, "structure_is_from": "the Materials Project"}, {"formula": "TcO2", "space_group": "P2_1/c", "share_of_atoms": 0.231, "formation_energy_eV_per_atom": -1.667, "structure_is_from": "the Materials Project"}], "energy_above_that_mixture_meV_per_atom": 29}, "notes_on_the_results": {"notes": ["Through its 6 O, Ca shares edges with 2 Ca and 3 Tc, and corners with 7 Tc. Through its 6 O, Tc1 shares edges with 2 Ca and 4 Tc, and corners with 6 Ca. Through its 6 O, Tc2 shares edges with 2 Ca and 4 Tc, and corners with 4 Ca.", "Without a U, the gap in r²SCAN of a compound with moments on an open d shell can be several times too narrow."]}, "run_times": {"relaxation_and_ground_state": ["The learned potential PET-MAD, first guess at the structure, which DFT may not use (13 atoms): 12 s on 4 vCPUs (AMD EPYC).", "r²SCAN single point, 7 runs (13 atoms): from 15 s (60 k-points, spin-polarised) to 29 s (128 k-points, spin-polarised, light settings) on 4 vCPUs (Intel Xeon), summing to 2.3 min.", "r²SCAN single point, 23 runs (spin-polarised): from 8 s (13 atoms, 189 k-points, light settings) to 57 s (26 atoms, 126 k-points) on 16 vCPUs, summing to 7.3 min.", "r²SCAN relaxation, 8 runs (spin-polarised): from 8 s (13 atoms, 120 k-points, 6 steps) to 29 s (13 atoms, 120 k-points, 7 steps) on 16 vCPUs, summing to 2.5 min.", "r²SCAN single point with band energies, 2 runs (26 atoms, 126 k-points, spin-polarised): 52 s (bands at 51 k-points) and 2.3 min (bands at 135 k-points) on 16 vCPUs (Intel Xeon).", "Together these used 3.6 vCPU-hours."]}}